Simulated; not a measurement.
{"step": "Si(CH3)2(N(C(CH3)(NCH3))(CH3))* → Si(CH3)(N(C(CH3)(NCH3))(CH3))* + CH3*", "face": "Cu(111)", "about": "Part of a network of reactions for the thermal atomic layer deposition of Cu on itself. The slab was cut from the crystal at rev-vdW-DF2's lattice (a = 3.608 Å), and is 6.2 Å thick, with its lowest 50% of atoms held. In rev-vdW-DF2's tests of this slab with Cl, CO and an adatom, a finer k-mesh than the energies' moved an energy of adsorption by up to 0.02 eV (1.4%), a wider cell (where the site was the same) by 0.03 eV (2.2%), and more held layers by 0.04 eV (3.0%), where the percentages are of those energies' mean size.", "method": "Plane-wave PAW DFT in our DFT code. rev-vdW-DF2 made the structures and vibrations, from starts that learned potentials proposed, and r²SCAN+rVV10, optB88-vdW and RPBE are single points on those structures. optB88-vdW is close kin to rev-vdW-DF2, so their agreement shows little, and RPBE has no dispersion, so it binds large fragments too weakly. A star marks what is adsorbed. Each fragment is alone in its cell on a clean face, where a film that grows is crowded and rough. Energies are electronic, with no zero-point energy unless they say so. The slab is Cu64, with its lowest 32 atoms held, in a cell of 0.90 nm² by 25 Å, with a dipole correction. Its k-mesh is 2×2 shifted for structures and 4×4 shifted for energies, which are extrapolated from a Gaussian smearing of 0.2 eV. Each energy had a search for lower electronic states. rev-vdW-DF2's also tested for a magnet, and the other methods have spin only where it found one. Wavenumbers are with the slab held still, so by the reduced mass the stretch of a bond to one of its atoms is too low, by up to about half where that atom is much the lighter. Reactants and products are each at their lowest found, and apart, from runs that aren't among those timed here. Atoms count as bonded within 1.22 times the sum of their covalent radii plus 0.1 Å, and hollows of different stacking aren't told apart.", "search": "The learned potential PET-MAD began 18 scans and 40 guesses with the bonds half made, and refined the lowest, which it also tried at 24 other places. Another learned potential climbed from 32 copies of the lowest tops. DFT tried 3 of the lowest paths, and a lower one may exist. Moves between sites and conformers are taken to be faster than the step. One calculator jumped between all these structures, which is the likely cause of any warning on its trajectory's energy.", "known_errors": ["Against 15 barriers of small molecules on Ru, Rh, Ir and NiAl, derived from measurements (three are those of functionals that match molecular beams, one of them RPBE), the mean absolute error was 0.41 eV (46% of the mean size) in rev-vdW-DF2, 0.50 (55%) in r²SCAN+rVV10, 0.35 (39%) in optB88-vdW and 0.16 (18%) in RPBE. On average rev-vdW-DF2 put the 7 from the gas 0.56 eV (77%) too low, the 5 splittings on the surface 0.29 eV (31%) too low and the 3 recombinations 0.28 eV (22%) too high. In rev-vdW-DF2, 29 differences between them of over 0.2 eV (0.87 on average) were 58% off, and 86% had the right sign. So rev-vdW-DF2 missed our pass mark (0.2 eV and 25%, with differences under 50% off and 85% right in sign). RPBE met it. Trends between faces are barely tested. No measured case had a halogen, a precursor or a large ligand, or was on Mo or a silicide.", "A random 162 steps were searched again on PET-MAD alone, about three times as hard and from another seed. In rev-vdW-DF2 its top was over 0.1 eV lower (about 14% of a typical barrier) in 24, and that much higher in 11. Only 10 of the lower ones were converged saddles that lead to the products, and those were at most 0.5 eV lower.", "As a test of the program alone, VASP made r²SCAN+rVV10 single points on the same structures for 1099 steps of smaller fragments without spin. Its barriers differed from our DFT code's by a mean 0.004 eV (0.6% of their mean size), and by at most 0.03."], "outcome": "The top is a saddle that was converged on DFT's forces, with a negative curvature along its mode. DFT relaxations from its two sides gave the structures before and after it. Those could stop at 0.05 eV/Å, so either may be a shelf and no true minimum.", "top_above_the_reactants_eV": {"rev-vdW-DF2": 1.35, "r²SCAN+rVV10": 1.36, "optB88-vdW": 1.4, "RPBE": 1.37, "range": "0.05 eV, 4% of their mean size (0.05 eV without RPBE)"}, "reaction_energy_eV": {"rev-vdW-DF2": 0.96, "r²SCAN+rVV10": 0.84, "optB88-vdW": 1.07, "RPBE": 0.95, "range": "0.23 eV, 24% of their mean size (0.23 eV without RPBE)", "signs": "agree"}, "rates": {"about": "By transition-state theory, at kT/h over the highest in free energy of the top and the two sides, with no tunnelling, diffusion or count of equivalent paths. Where two fragments meet, a constant is per site, and is to be multiplied by both coverages. The adsorbate's atoms vibrate harmonically on a rigid slab, with imaginary modes and those under 50 cm⁻¹ raised to that, which understates the entropy of what is loosely bound.", "°C": [200, 300, 400], "forward": {"rev-vdW-DF2_zero_point_change_to_the_top_eV": -0.06, "rev-vdW-DF2_prefactor_over_the_top_at_300_°C_per_s": "3.8e+12", "log10_rate_constant_per_s": {"rev-vdW-DF2": [-1.2, 1.3, 3.0], "r²SCAN+rVV10": [-1.2, 1.2, 3.0], "optB88-vdW": [-1.7, 0.8, 2.6], "RPBE": [-1.4, 1.1, 2.9], "range": [0.5, 0.5, 0.4], "range_without_RPBE": [0.5, 0.5, 0.4]}}, "backward": {"rev-vdW-DF2_zero_point_change_to_the_top_eV": 0.02, "rev-vdW-DF2_prefactor_over_the_top_at_300_°C_per_s": "9.7e+11", "log10_rate_constant_per_s": {"rev-vdW-DF2": [7.6, 8.4, 8.9], "r²SCAN+rVV10": [6.2, 7.2, 7.9], "optB88-vdW": [8.2, 8.8, 9.3], "RPBE": [7.3, 8.1, 8.7], "range": [2.0, 1.6, 1.4], "range_without_RPBE": [2.0, 1.6, 1.4]}}}, "in_rev-vdW-DF2": {"apart": {"Si(CH3)2(N(C(CH3)(NCH3))(CH3))*": "N to 1 Cu; Si to 3 Cu", "CH3*": "C to 3 Cu", "Si(CH3)(N(C(CH3)(NCH3))(CH3))*": "N to 1 Cu; Si to 3 Cu"}, "along_the_path": {"before": {"eV_against_the_top_on_the_structures_mesh": -1.38, "parting_Si16–C21_Å": 1.9, "bonded": "N to 1 Cu; Si to 3 Cu"}, "top": {"eV_against_the_top_on_the_structures_mesh": 0.0, "parting_Si16–C21_Å": 2.9, "bonded": "N to 1 Cu; Si to 3 Cu; C to 1 Cu"}, "after": {"eV_against_the_top_on_the_structures_mesh": -0.02, "parting_Si16–C21_Å": 3.22, "bonded": "N to 1 Cu; Si to 3 Cu; C to 2 Cu"}}, "at_the_top": {"bonds_to_the_slab_Å": {"N5–Cu(s)": [2.08], "Si16–Cu(s)": [2.32, 2.35, 2.39], "C21–Cu(s)": [2.08]}, "own_bonds_Å": {"C1–N5": 1.47, "N5–C6": 1.32, "C6–C7": 1.51, "C6–N11": 1.36, "N11–C12": 1.47, "N11–Si16": 1.83, "Si16–C17": 1.9}, "bader_charge_e": -0.1, "bader_charges_e": {"C1": 0.31, "N5": -1.11, "C6": 1.02, "C7": 0.01, "N11": -1.4, "C12": 0.32, "Si16": 1.56, "C17": -0.69, "C21": -0.29}, "work_function_eV": {"clean": 5.02, "with_it": 3.38}, "d_band_centre_of_the_bonded_atoms_when_clean_eV": -2.44, "largest_move_of_a_slab_atom_Å": 0.38, "wavenumbers_cm-1": "105i 45 57 80 90 95 100 127 138 148 172 191 203 217 233 249 254 268 306 350 355 400 412 514 538 596 636 641 659 728 778 822 957 995 1020 1073 1081 1101 1113 1133 1157 1212 1332 1356 1362 1373 1386 1397 1402 1404 1413 1418 1432 1438 1450 1459 1524 2786 2869 2911 2925 2929 2945 2951 2953 2971 2996 3001 3007 3021 3039 3081", "structure_Å": "C1 0.00 0.00 2.85; H2 0.04 -0.16 3.94; H3 0.67 -0.74 2.38; H4 0.41 1.00 2.62; N5 -1.35 -0.20 2.32; C6 -2.36 0.29 3.01; C7 -2.18 1.39 4.04; H8 -1.14 1.68 4.15; H9 -2.74 2.28 3.70; H10 -2.59 1.11 5.02; N11 -3.63 -0.16 2.82; C12 -4.75 0.59 3.39; H13 -4.76 0.56 4.49; H14 -5.70 0.15 3.02; H15 -4.75 1.63 3.04; Si16 -4.13 -1.63 1.85; C17 -4.92 -2.64 3.25; H18 -4.24 -2.71 4.12; H19 -5.85 -2.15 3.58; H20 -5.19 -3.64 2.89; C21 -2.01 -3.59 2.13; H22 -1.18 -4.33 2.04; H23 -1.60 -2.78 2.75; H24 -2.83 -4.11 2.65; Cu(s) -1.41 -0.38 0.25; Cu(s) -5.26 -2.58 -0.03; Cu(s) -2.64 -2.68 0.37; Cu(s) -3.99 -0.37 -0.09"}}, "run_times": ["a search for a fragment's poses with the learned potential PET-MAD (88 atoms): 1,026 s on 16 vCPUs (Intel Xeon).", "a search for a step's saddles with the learned potential PET-MAD (88 atoms): 1,752 s on 16 vCPUs (AMD EPYC).", "rev-vdW-DF2 search for a saddle and its ends in our DFT code, with the learned potential PET-MAD choosing the steps, 2 runs (88 atoms): 573 to 1,541 s each on 16 vCPUs (Intel Xeon).", "rev-vdW-DF2 relaxation of a slab in our DFT code (64 atoms): 33 s on 16 vCPUs (AMD EPYC).", "rev-vdW-DF2 single point on a slab in our DFT code, with a search for lower electronic states, 3 runs (64 to 88 atoms): 22 to 1,542 s each on 16 vCPUs (AMD EPYC, Intel Xeon).", "r²SCAN+rVV10 single point on a slab in our DFT code, with a search for lower electronic states, 2 runs (64 to 88 atoms): 210 to 232 s each on 16 vCPUs (AMD EPYC).", "optB88-vdW single point on a slab in our DFT code, with a search for lower electronic states, 2 runs (64 to 88 atoms): 73 to 232 s each on 16 vCPUs (Intel Xeon).", "RPBE single point on a slab in our DFT code, with a search for lower electronic states, 2 runs (64 to 88 atoms): 50 to 117 s each on 16 vCPUs (AMD EPYC, Intel Xeon).", "searches for saddles and their ends with a learned potential, and not DFT (88 atoms): 21 s on one shared H100.", "rev-vdW-DF2 force constants of an adsorbate by finite differences in our DFT code, 4 runs (88 atoms): 449 to 1,784 s each on 16 vCPUs (AMD EPYC, Intel Xeon)."]}